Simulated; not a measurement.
{"formula": "Y2Ti2O7", "space_group": "Fd-3m", "property": "the elastic constants, and the bulk, shear and Young's moduli", "method": {"name": "small strains, starting from the crystal as relaxed in r²SCAN", "program": "our DFT code", "run_in": "r²SCAN", "as_run": ["Our DFT code strained the relaxed crystal, in r²SCAN."], "in_general": "The cell is strained slightly along each independent direction, its atoms are relaxed, and the elastic constants are read from the stresses, in the ground state's own method and magnetic order. The moduli are Hill's means for a dense polycrystal at 0 K. They say how a perfect crystal gives at first, and nothing of when it yields or breaks. Our DFT code, VASP or ABINIT gives the forces and stresses, and our own scripts fit the constants to them. Outside our DFT code they also relax the atoms, and they correct VASP's stress for its cutoff."}, "notes": ["Our DFT code strained the relaxed crystal, in r²SCAN."], "structure": {"origin_choice": 2, "cell": {"a": 10.095}, "sites": [["Y", "16c", 0, 0, 0], ["Ti", "16d", 0.5, 0.5, 0.5], ["O", "8a", 0.125, 0.125, 0.125], ["O", "48f", 0.4204, 0.125, 0.125]], "relaxed_in": "r²SCAN", "starting_structure": "a measured one from the Crystallography Open Database"}, "values": {"bulk_modulus_in_GPa": 204, "shear_modulus_in_GPa": 111, "Young's_modulus_in_GPa": 281}, "notes_on_the_results": {"notes": ["Elastic constants in GPa (atoms relaxed under strains of about 1%): C₁₁ = 362, C₁₂ = 124, C₄₄ = 105.", "A polycrystal, by Hill's mean: bulk modulus 204 GPa, shear modulus 111 GPa, Young's modulus 281 GPa, Poisson's ratio 0.27."]}, "run_times": {"this_calculation": ["Our DFT code, r²SCAN relaxation in a fixed cell for the elastic constants, 2 runs (22 atoms, 4×4×4 k-mesh): 16 s (5 steps) and 22 s (4 steps) on 16 vCPUs."]}}